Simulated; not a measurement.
{"formula": "Hf4Fe7Ge6", "space_group": "Im-3m", "property": "magnetic moments under pressure", "method": {"name": "r²SCAN, from cells of slightly less and more volume with the shape and atoms relaxed, at 0 K", "program": "dft", "known_error": "In our tests of r²SCAN on three strongly magnetic metals, the net moment's fall with pressure was within 12% of the measured one in two of them, but three times too small in YFe₂, and in 29 crystals whose d ln m/d ln V was 1 or more, another meta-GGA found no magnetic order in half, and typically differed by a factor of two in the rest."}, "notes": ["The values leave out spin–orbit coupling.", "The remaining notes are on the crystal's structure and ground state.", "r²SCAN puts the magnetic metals Cr, Fe and Co too low in energy beside many of their compounds, so one that has been made can seem unstable, most of all where that element is among its competing phases.", "r²SCAN can give a metal moments that are too large, or that the real one lacks, and can choose the wrong order."], "caution": "Some of these results are doubtful; see the notes after them.", "structure": {"cell": {"a": 7.928}, "sites": [["Hf", "8c", 0.25, 0.25, 0.25], ["Fe", "2a", 0, 0, 0], ["Fe", "12d", 0.25, 0, 0.5], ["Ge", "12e", 0.3127, 0, 0]], "relaxed_in": "r²SCAN", "starting_structure": "a calculated one from the Alexandria database"}, "values": {"log_moment_slope_with_log_volume": 1.97, "hydrostatic_bulk_modulus_GPa": 130}, "ground_state": {"method": "r²SCAN", "program": "dft", "energy_above_hull_meV_per_atom": 71, "magnetic_order": "antiferromagnetic", "kind_of_order_is_decided_in_this_method": false}, "notes_on_the_results": {"notes": ["With 2% less and more volume (steps of 0.02 in ln V), and the shape and atoms relaxed, in the same magnetic order, the pressure changes by +2.87 and −2.34 GPa, which is a bulk modulus of 130 GPa.", "The integral of the spin density's size, which is 1.01 μB per atom, changes by −3.86% when squeezed and by +4.03% when stretched, so d ln m/d ln V is 1.97.", "Its elastic constants didn't settle whether the structure is mechanically stable, and these results are for it with its symmetry kept.", "The remaining notes are on the crystal's structure and ground state.", "The magnetic order is undecided, since the lowest states are too close to rank with confidence.", "A non-collinear magnetic order, of which none was calculated, is likely to be lower.", "In its magnetic order, a distortion strains the crystal by up to 0.4% and shifts atoms by up to 0.02 Å, which is averaged out in the structure that is given."]}, "run_times": {"this_property": ["r²SCAN relaxation in a fixed cell, 6 runs (34 atoms, 200 k-points, spin-polarised): from 4.1 min to 15 min (both of those: 5 steps) on 16 vCPUs (Intel Xeon), summing to 47 min."]}}